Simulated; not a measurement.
{"formula": "Sc5Rh6Sn", "space_group": "Immm", "property": "optical response and colour of a metal", "method": {"name": "r²SCAN", "program": "dft", "known_error": "In our tests on 21 metals, its reflectance near 633 nm missed the measured one by 4 percentage points in the median, but by 19 to 28 in copper, TiN and AuAl₂, and in an earlier test by 38 in VN."}, "notes": ["The spectrum is that of independent particles, without local fields or spin–orbit coupling. The free electrons' damping isn't calculated, but taken as 0.1 eV. The transitions between bands are smeared by 0.1 eV, and their lifetimes, which would smooth peaks and dips, are left out.", "A reflectance is a flat surface's at normal incidence, and the colour is that of its mirror reflection in daylight. They and ε are means over polarisations. The film is free-standing and has that mean ε, and the sunlight is AM1.5G. The sphere is far smaller than the wavelength, and a value for a range is a mean over photon energy. The dip is the lowest clear local minimum from 390 to 750 nm, and its place is only rough.", "The lowest plasmon is taken as the first energy at which ε₁ rises through zero with an ε₂ under 2, or under 5 if that zero is sharp. The strongest peak of energy loss can lie far higher. Over 8 eV ε₁ often grazes zero, so the plasmon can be many eV wide, and another zero could have counted. Its energy hasn't been tested against measurement."], "structure": {"cell": {"a": 4.537, "b": 6.414, "c": 13.592}, "sites": [["Sc", "2a", 0, 0, 0], ["Sc", "4i", 0, 0, 0.3377], ["Sc", "4j", 0.5, 0, 0.1687], ["Rh", "4h", 0, 0.2561, 0.5], ["Rh", "8l", 0, 0.2479, 0.1674], ["Sn", "2d", 0.5, 0, 0.5]], "relaxed_in": "r²SCAN", "starting_structure": "a guess, made by putting other elements into another crystal's structure, and relaxing or resizing it with learned potentials"}, "values": {"unscreened_plasma_energy_of_free_electrons_eV": 3.15, "least_unscreened_plasma_energy_over_polarisations_eV": 3.06, "polarisation_of_plasmon_and_onset": "none, as they are those of the mean ε", "lowest_plasmon_eV": 12.45, "interband_onset_eV": null, "reflectance_percent": {"450 nm": 32, "550 nm": 41, "633 nm": 52, "650 nm": 53}, "permittivity_at_633_nm": {"ε1": -3.0, "ε2": 13}, "dip_in_reflectance": {"wavelength_nm": 430, "reflectance_percent": 32}, "interband_ε2": {"0.5 eV": 76, "0.75 eV": 56, "1 eV": 41, "1.25 eV": 31, "1.5 eV": 21, "2 eV": 12, "3 eV": 8.1, "5 eV": 14}, "plasmonic_quality_−ε1/ε2_at_633_nm": 0.23, "colour_CIELAB": {"L*": 71, "a*": 6, "b*": 12, "C*": 13}, "sunlight_absorbed_by_an_opaque_piece_percent": 46, "daylight_through_a_10_nm_film_percent": 40, "width_of_hyperbolic_range_eV": 0.0, "absorption_of_a_small_sphere_in_water_um2_per_um3": {"400 to 700 nm": 18, "700 to 1350 nm": 5.9}, "mean_interband_ε2_from_800_to_2500_nm": 43}, "ground_state": {"method": "r²SCAN", "program": "dft", "energy_above_hull_meV_per_atom": 10, "magnetic_order": "none"}, "notes_on_the_results": {"notes": ["The free electrons' plasma energy is 3.15 eV (3.2 along a, 3.1 along b and 3.2 along c). The mean ε₁ first rises through zero at 2.19 eV, but with an ε₂ of 10 that is too damped to count as a plasmon. The lowest zero that is sharp, or has little loss, is the plasmon at 12.45 eV.", "Up to 8 eV, the mean ε₂ of the transitions between bands has a local peak of 20 at 4.4 eV. It is already over 1 at 0.3 eV, the lowest energy that is looked at, so no onset is given. A clear window, in which it stays under 1 just above the plasmon, is looked for only where the plasmon lies under 5 eV.", "At 633 nm, depending on the polarisation, it reflects 53% along a, 51% along b and 53% along c, a contrast of 2 points.", "Between 0.5 and 5 eV, a small sphere of it in water absorbs with its most prominent peak at 2.32 eV, where its cross-section for each volume is 21 μm² per μm³ and ε is 0.92 + 9.1i for the polarisation that absorbs most. By 5 eV that cross-section has risen further, to 37. The sphere's plasmon needs ε₁ near −3.5 and a small ε₂.", "From 0.32 eV to 0.59 eV, ε₁ is negative for one polarisation and positive for another, and that is the widest of several such stretches. But to count as hyperbolic it has to be larger in size than ε₂ in both, and no such range is 0.05 eV wide. Within that stretch it comes nearest at 0.40 eV, where ε is −29 + 90i along a, 27 + 82i along b and −24 + 111i along c."]}, "run_times": {"this_property": ["r²SCAN single point with independent-particle optics (12 atoms, 320 k-points, 160-point k-mesh for the optics, 203 bands, k·p interpolation between the k-points): 3.0 min on 4 vCPUs (AMD EPYC)."]}}